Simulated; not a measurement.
{"formula": "Ba3FeGe5O14", "space_group": "C2", "property": "lattice thermal conductivity", "of": {"temperature_K": 300}, "method": {"name": "harmonic phonons by finite displacements in r²SCAN+U", "program": "Our DFT code for the forces and phonopy 4.13 for the interpolation, with our own scripts for the force constants and sums", "known_error": "In our tests of r²SCAN, 11 of 136 crystals with a measured structure had an imaginary mode, and in 7 crystals whose lowest mode was at 20i to 73i cm⁻¹, VASP's lay within 9 cm⁻¹ of it."}, "notes": ["Wavevectors q are in the reciprocal axes of the conventional cell.", "The remaining notes are on the crystal's structure and ground state.", "The crystal's structure is within 0.1 Å of space group P321.", "In our tests on oxides, the gap in r²SCAN with a U missed measured ones by 0.5 eV on average, and was about as often too wide as too narrow.", "r²SCAN+U can choose the wrong magnetic order, or give one to a crystal that really has none.", "With a U, an order of the d orbitals can distort a crystal far more than it really does."], "caution": "Some of these results are doubtful; see the notes after them.", "values": {"conductivity_W_per_m_K": null}, "structure": {"cell": {"a": 14.753, "b": 8.487, "c": 5.372, "beta": 90.23}, "sites": [["Ba", "2a", 0, 0, 0], ["Ba", "4c", 0.2061, 0.3806, 0.9998], ["Fe", "2a", 0, 0.5851, 0], ["Ge", "2b", 0, 0.3392, 0.5], ["Ge", "4c", 0.1251, 0.7109, 0.4986], ["Ge", "4c", 0.1664, 0.0871, 0.5052], ["O", "4c", 0.0558, 0.7566, 0.2519], ["O", "4c", 0.0578, 0.4178, 0.2527], ["O", "4c", 0.0797, 0.2006, 0.6489], ["O", "4c", 0.1141, 0.5817, 0.7412], ["O", "4c", 0.153, 0.8996, 0.6492], ["O", "4c", 0.1665, 0.0866, 0.1884], ["O", "4c", 0.2336, 0.661, 0.3494]], "relaxed_in": "r²SCAN+U (U = 2.5 eV on Fe)", "starting_structure": "a calculated one from the Materials Project"}, "ground_state": {"method": "r²SCAN+U", "program": "our DFT code", "energy_above_hull_meV_per_atom": 11, "magnetic_order": "ferromagnetic", "kind_of_order_is_decided_in_this_method": false}, "notes_on_the_results": {"notes": ["No conductivity was calculated, since the Boltzmann equation needs every phonon to be real.", "There are imaginary modes at 4 of the 6 wavevectors that were calculated. The lowest calculated mode is 115i cm⁻¹ at q = (1/2, 1/2, 0). It has 60% of its kinetic energy on O, 22% on Fe and 12% on Ge. O moves furthest. So the crystal would distort at 0 K, unless zero-point motion prevents it. Heat can make such a structure stable, which harmonic phonons can't show.", "Its d or f orbitals are ordered, and how its modes split depends on which of their states the search found.", "The remaining notes are on the crystal's structure and ground state.", "The crystal's relaxation began in space group P321 with 23 atoms in the primitive cell, and didn't keep that symmetry.", "The magnetic order is undecided, since the lowest states are too close to rank with confidence.", "The gap depends on the order: in r²SCAN+U and on the same k-points, another state, with opposed spins and no net moment, has a gap that is 0.07 eV wider."]}, "run_times": {"this_property": ["Our DFT code, r²SCAN+U single point, 317 runs (spin-polarised): from 33 s (23 atoms, 72 k-points) to 5.0 min (46 atoms, 36 k-points) on 16 vCPUs, summing to 12 h.", "Our DFT code, PBEsol+U single point, 4 runs (23 atoms, spin-polarised): from 13 s (18 k-points, light settings) to 31 s (32 k-points) on 4 vCPUs (AMD EPYC), summing to 84 s.", "Our DFT code, PBEsol+U search for the lowest filling of the orbitals, 2 runs (23 atoms, 9 k-points, spin-polarised, light settings): 15 to 37 s each on 4 vCPUs (AMD EPYC).", "Our DFT code, PBEsol+U relaxation, 2 runs (23 atoms, spin-polarised): 26 s (120 k-points, 2 steps) and 28 s (32 k-points, 8 steps) on 16 vCPUs (AMD EPYC).", "Our DFT code, PBEsol+U single point with band energies, 2 runs (23 atoms, 120 k-points, spin-polarised): 25 s (bands at 5 k-points) and 43 s (bands at 76 k-points) on 16 vCPUs (AMD EPYC).", "Our DFT code, PBEsol+U DFPT permittivity and Born charges with their ground state (23 atoms, 75 k-points, 144-point k-mesh for the field's response in a reduced basis, spin-polarised): 9.3 min on 16 vCPUs (AMD EPYC).", "phonopy, phonon spectrum and thermal properties from given force constants (23 atoms): 12 s on 4 vCPUs (AMD EPYC).", "phonopy, phonon density of states from given force constants (23 atoms): 5 s on 4 vCPUs (AMD EPYC).", "Together these used 201 vCPU-hours."]}}